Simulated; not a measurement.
{"formula": "K2Ag4S3", "space_group": "C2/m", "property": "band gap", "method": {"name": "HSE06, without phonons or spin–orbit coupling, but for the values that name the coupling", "program": "dft", "known_error": "In our tests on 80 compounds of Cu or Ag, HSE06 missed the measured gap by 0.35 eV on average, and was usually too narrow."}, "values": {"band_gap_eV": 0.88, "gap_type": "direct", "valence_top_at": "Γ", "conduction_bottom_at": "Γ", "least_direct_gap_eV": 0.88, "band_gap_with_spin_orbit_eV": 0.87}, "structure": {"cell": {"a": 17.573, "b": 4.265, "c": 11.586, "beta": 108.25}, "sites": [["K", "4i", 0.1679, 0, 0.3404], ["K", "4i", 0.3134, 0, 0.1587], ["Ag", "4i", 0.092, 0, 0.0111], ["Ag", "4i", 0.0888, 0, 0.5848], ["Ag", "4i", 0.4777, 0, 0.8677], ["Ag", "4i", 0.4868, 0, 0.6223], ["S", "4i", 0.0332, 0, 0.7753], ["S", "4i", 0.3378, 0, 0.886], ["S", "4i", 0.354, 0, 0.4595]], "relaxed_in": "r²SCAN", "starting_structure": "a measured one from the Crystallography Open Database"}, "ground_state": {"method": "r²SCAN", "program": "dft", "energy_above_hull_meV_per_atom": 0, "band_gap_eV": 0.38, "magnetic_order": "none"}, "notes_on_the_results": {"notes": ["The gap with spin–orbit coupling is HSE06's, less the 0.01 eV that the coupling takes from the gap in r²SCAN on this structure."]}, "run_times": {"this_property": ["HSE06 single point with band energies (18 atoms, 60 k-points, bands at 2 k-points): 38 s on 32 vCPUs (AMD EPYC).", "HSE06 single point (18 atoms, 60 k-points): 2.0 min on 32 vCPUs (AMD EPYC).", "r²SCAN+SOC single point with band energies (18 atoms, 60 k-points, with a search for the band edges over many further k-points): 34 s on 16 vCPUs (AMD EPYC).", "Together these used 95 vCPU-minutes.", "Of these, the runs added for a study of the band edges with spin–orbit coupling (methods run: r²SCAN+SOC) used 9.1 vCPU-minutes.", "A calculation may also rest on runs that weren't added for it."]}}